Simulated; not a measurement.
{"formula": "C14H21BrO3", "space_group": "P2_1", "property": "Bader charges", "method": {"name": "r²SCAN+rVV10, with Bader's analysis of the density", "program": "our DFT code", "known_error": "In our tests on over 100 crystals, our DFT code's and VASP's mean charges of an element differed by 0.01 e in the median, and by about 0.3 e at most, in perchlorates, where our DFT code's match a calculation with all the electrons."}, "notes": ["Sites are numbered by element in the order of the structure's list, and are given only where an element's atoms differ by 0.05 e or more.", "A Bader charge is not an oxidation state: in a salt it's usually smaller, and in an alloy it also counts how the atoms share the space.", "Our own script averages the atoms' charges, and gives any maximum of the density on a bond between two like atoms of a non-metal or metalloid to those atoms.", "The remaining notes are on the crystal's structure and ground state.", "In a crystal of molecules, the gap in r²SCAN+rVV10 was typically 35 to 45% narrower than by G₀W₀ in our tests."], "structure": {"cell": {"a": 8.458, "b": 6.486, "c": 11.631, "beta": 105.72}, "sites": [["C", "2a", 0.0061, 0, 0.1957], ["C", "2a", -0.0015, 0.6777, 0.8906], ["C", "2a", 0.0471, 0.4231, 0.284], ["C", "2a", 0.0674, 0.2385, 0.3688], ["C", "2a", 0.0544, 0.8784, 0.8446], ["C", "2a", 0.0919, 0.6808, 0.601], ["C", "2a", 0.1293, 0.0507, 0.3145], ["C", "2a", 0.162, 0.4533, 0.7842], ["C", "2a", 0.2305, 0.6049, 0.7073], ["C", "2a", 0.2426, 0.8864, 0.8697], ["C", "2a", 0.3339, 0.7833, 0.7841], ["C", "2a", 0.3825, 0.9647, 0.7144], ["C", "2a", 0.4844, 0.6001, 0.2059], ["C", "2a", 0.4959, 0.6914, 0.8613], ["H", "2a", 0.0048, 0.0539, 0.6788], ["H", "2a", 0.0272, 1.0027, 0.8999], ["H", "2a", 0.0449, 0.8599, 0.1579], ["H", "2a", 0.0664, 0.5527, 0.5374], ["H", "2a", 0.082, 0.6415, 0.978], ["H", "2a", 0.1243, 0.1993, 0.097], ["H", "2a", 0.135, 0.8083, 0.5558], ["H", "2a", 0.1444, 0.9194, 0.3757], ["H", "2a", 0.1579, 0.2801, 0.4526], ["H", "2a", 0.1696, 0.471, 0.2802], ["H", "2a", 0.1505, 0.3082, 0.7349], ["H", "2a", 0.25, 0.0835, 0.3011], ["H", "2a", 0.252, 0.4268, 0.87], ["H", "2a", 0.2772, 0.0485, 0.8801], ["H", "2a", 0.2779, 0.06, 0.6698], ["H", "2a", 0.2937, 0.8197, 0.9587], ["H", "2a", 0.3819, 0.5576, 0.6079], ["H", "2a", 0.4313, 0.1214, 0.1928], ["H", "2a", 0.4343, 0.7071, 0.2593], ["H", "2a", 0.465, 0.1911, 0.8551], ["H", "2a", 0.4732, 0.5771, 0.9239], ["O", "2a", 0.3385, 0.4747, 0.6617], ["O", "2a", 0.3479, 0.4838, 0.1408], ["O", "2a", 0.4077, 0.3443, 0.0635], ["Br", "2a", 0.4727, 0.8801, 0.5784]], "relaxed_in": "r²SCAN+rVV10", "starting_structure": "a measured one from the Crystallography Open Database"}, "values": {"mean_charges_e": {"C": 0.11, "H": 0.04, "O": -0.78, "Br": -0.2}, "charges_of_unlike_sites_e": {"C1": 0.05, "C2": 0.01, "C3": 0.0, "C4": 0.05, "C5": 0.05, "C6": -0.01, "C7": 0.01, "C8": -0.01, "C9": 0.49, "C10": -0.01, "C11": 0.04, "C12": -0.03, "C13": 0.51, "C14": 0.45, "H1": -0.03, "H2": 0.0, "H3": -0.01, "H4": 0.01, "H5": 0.0, "H6": 0.01, "H7": -0.01, "H8": -0.01, "H9": 0.0, "H10": 0.02, "H11": 0.0, "H12": -0.01, "H13": 0.02, "H14": 0.01, "H15": 0.09, "H16": 0.01, "H17": 0.57, "H18": 0.05, "H19": 0.09, "H20": 0.05, "H21": 0.07, "O1": -1.14, "O2": -0.6, "O3": -0.61}, "mean_basin_volumes_Å3": {"C": 7.3, "H": 6.1, "O": 13.5, "Br": 33.6}}, "ground_state": {"method": "r²SCAN+rVV10", "program": "our DFT code", "energy_above_hull_meV_per_atom": 213, "magnetic_order": "none"}, "run_times": {"this_property": ["Our DFT code, r²SCAN+rVV10 single point with Bader charges (78 atoms, 72 k-points): 51 s on 16 vCPUs (Intel Xeon)."]}}